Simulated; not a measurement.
{"formula": "ErCoIn5", "space_group": "P4/mmm", "property": "optical response and colour of a metal", "method": {"name": "r²SCAN", "program": "our DFT code", "known_error": "In our tests on 21 metals, its reflectance near 633 nm missed the measured one by 4 percentage points in the median, but by 19 to 28 in copper, TiN and AuAl₂, and in an earlier test by 38 in VN."}, "notes": ["The spectrum is that of independent particles, without local fields or spin–orbit coupling. The free electrons' damping isn't calculated, but taken as 0.1 eV. The transitions between bands are smeared by 0.1 eV, and their lifetimes, which would smooth peaks and dips, are left out.", "A reflectance is a flat surface's at normal incidence, and the colour is that of its mirror reflection in daylight. They and ε are means over polarisations. The film is free-standing and has that mean ε, and the sunlight is AM1.5G. The sphere is far smaller than the wavelength, and a value for a range is a mean over photon energy.", "The 4f electrons of Er are held in the core, so every transition from or to them is missing.", "The lowest plasmon is taken as the first energy at which ε₁ rises through zero with an ε₂ under 2, or under 5 if that zero is sharp. The strongest peak of energy loss can lie far higher. Over 8 eV ε₁ often grazes zero, so the plasmon can be many eV wide, and another zero could have counted. Its energy hasn't been tested against measurement.", "The remaining notes are on the crystal's structure and ground state.", "Er is calculated as trivalent, with its 4f electrons held in the core, so their moment and levels are left out. Its PAW file is pslibrary's, regenerated with an added f projector that was set by agreement with VASP.", "r²SCAN puts the magnetic metals Cr, Fe and Co too low in energy beside many of their compounds, so one that has been made can seem unstable, most of all where that element is among its competing phases."], "values": {"unscreened_plasma_energy_of_free_electrons_eV": 4.42, "least_unscreened_plasma_energy_over_polarisations_eV": 3.54, "polarisation_of_plasmon_and_onset": "across c", "lowest_plasmon_eV": 12.61, "interband_onset_eV": null, "reflectance_percent": {"450 nm": 62, "550 nm": 66, "633 nm": 59, "650 nm": 58}, "permittivity_at_633_nm": {"ε1": 10, "ε2": 36}, "interband_ε2": {"0.5 eV": 38, "0.75 eV": 35, "1 eV": 29, "1.25 eV": 27, "1.5 eV": 26, "2 eV": 37, "3 eV": 18, "5 eV": 7.0}, "colour_CIELAB": {"L*": 84, "a*": -4, "b*": 2, "C*": 5}, "sunlight_absorbed_by_an_opaque_piece_percent": 39, "daylight_through_a_10_nm_film_percent": 11, "width_of_hyperbolic_range_eV": 0.0, "absorption_of_a_small_sphere_in_water_um2_per_um3": {"400 to 700 nm": 10, "700 to 1350 nm": 4.7}, "mean_interband_ε2_from_800_to_2500_nm": 31}, "structure": {"cell": {"a": 4.529, "c": 7.407}, "sites": [["Er", "1a", 0, 0, 0], ["Co", "1b", 0, 0, 0.5], ["In", "1c", 0.5, 0.5, 0], ["In", "4i", 0, 0.5, 0.3062]], "relaxed_in": "r²SCAN", "starting_structure": "a calculated one from the Materials Project"}, "ground_state": {"method": "r²SCAN", "program": "our DFT code", "energy_above_hull_meV_per_atom": 1, "magnetic_order_without_4f_moments": "none"}, "notes_on_the_results": {"notes": ["The free electrons' plasma energy is 4.42 eV (4.8 across c and 3.5 along c). The plasmon is given for light polarised across c, where the crystal conducts best. That polarisation's ε₁ first rises through zero at 1.21 eV, but with an ε₂ of 24 that is too damped to count as a plasmon. The lowest zero that is sharp, or has little loss, is the plasmon at 12.61 eV.", "Up to 8 eV, the mean ε₂ of the transitions between bands has a local peak of 40 at 2.1 eV. For light polarised across c, the ε₂ of the transitions between bands is already over 1 at 0.3 eV, the lowest energy that is looked at, so no onset is given. A clear window, in which it stays under 1 just above the plasmon, is looked for only where the plasmon lies under 5 eV.", "At 633 nm, depending on the polarisation, it reflects 56% across c and 64% along c, a contrast of 8 points.", "The absorption of a small sphere of it in water has no strong, clear peak between 0.5 and 5 eV, but rises to 74 μm² per μm³ by 5 eV. The sphere's plasmon needs ε₁ near −3.5 and a small ε₂.", "From 0.58 eV to 1.20 eV, ε₁ is negative for one polarisation and positive for another, and that is the widest of several such stretches. But to count as hyperbolic it has to be larger in size than ε₂ in both, and no such range is 0.05 eV wide. Within that stretch it comes nearest at 0.93 eV, where ε is −9.3 + 30i across c and 12 + 40i along c."]}, "run_times": {"this_property": ["Our DFT code, r²SCAN single point with independent-particle optics (7 atoms, 384 k-points, 54 empty bands): 7.7 min on 4 vCPUs (AMD EPYC)."]}}